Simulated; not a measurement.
{"formula": "Hf2NbSb", "space_group": "P4/mmm", "property": "surface energy and work function", "of": {"face": "(0 0 1)", "termination": "half a plane of Sb, with Hf at 1.59 Å beneath it as cut"}, "method": {"name": "r²SCAN on a slab", "program": "dft", "known_error": "In our r²SCAN tests, work functions were 0.2 eV too low on average and up to 0.7 (37 faces of 16 crystals), and five elements' mean surface energies within 21% of measurement; compounds' are untested."}, "notes": ["The surface stress is rough: in our test on one face of a metal, it went from 0.8 to 1.9 N/m with the mesh and the thickness.", "The cut leaves half of one plane on each side, and a face that ends in a whole plane can have very different values.", "The cut breaks 30.3 Hf–Sb (3.02 Å), 7.6 Hf–Hf (3.18 Å) and 7.6 Nb–Sb (3.12 Å) bonds per nm², for the two new faces together.", "The slab is bare and stoichiometric. A learned potential (PET-OMat) chose its cut and starting positions, from which r²SCAN relaxed it. A reconstruction may have been missed, and no other thickness was tried.", "The values leave out spin–orbit coupling."], "values": {"surface_energy_J_per_m2": 1.09, "work_function_eV": 4.77, "tensile_surface_stress_averaged_over_directions_N_per_m": 3.7, "outer_atoms_move_out_from_slab_middle_A": {"Sb": -0.1}}, "structure": {"cell": {"a": 3.636, "c": 6.24}, "sites": [["Hf", "2g", 0, 0, 0.2448], ["Nb", "1c", 0.5, 0.5, 0], ["Sb", "1d", 0.5, 0.5, 0.5]], "relaxed_in": "r²SCAN", "starting_structure": "a calculated one from the Alexandria database", "slab": {"atoms": 24, "thickness_A": 18.7, "surface_cell": {"a": 5.14, "b": 5.14, "gamma": 90.0}}}, "ground_state": {"method": "r²SCAN", "program": "dft", "energy_above_hull_meV_per_atom": 31, "magnetic_order": "none"}, "run_times": {"this_property": ["The learned potential PET-OMat, first guess at the structure, which DFT may not use (4 atoms): 9 s on 4 vCPUs (AMD EPYC).", "The learned potential PET-OMat, screening and relaxations of candidate slabs, 3 runs (at most 112 atoms): from 26 s (1 face) to 2.0 min (14 faces) on 16 vCPUs (AMD EPYC), summing to 2.9 min.", "r²SCAN relaxation in a fixed cell, 5 runs (cell with vacuum): from 66 s (24 atoms, 64 k-points, 5 steps) to 2.1 min (40 atoms, 30 k-points, 5 steps) on 16 vCPUs (Intel Xeon), summing to 7.5 min.", "r²SCAN single point, 6 runs: from 25 s (8 atoms, 1,296 k-points) to 2.2 min (40 atoms, 60 k-points, cell with vacuum) on 16 vCPUs, summing to 6.7 min.", "r²SCAN single point, 4 runs: from 23 s (8 atoms, 11×11×11 k-mesh) to 72 s (8 atoms, 1,260 k-points) on 4 vCPUs (Intel Xeon), summing to 2.8 min.", "Together these used 4.8 vCPU-hours.", "These runs were for 5 cuts of its faces together."]}}